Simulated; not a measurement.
{"conductor": "Ru (hcp)", "boundary": "(10-13)[1-210] symmetric tilt boundary", "disorientation_deg": 62, "guest": "B", "series": ["The resistance that guests add to the (10-13)[1-210] symmetric tilt boundary of Ru (hcp)", "The resistance that B adds to conductors' grain boundaries"], "method": "Landauer transmission at zero bias between two semi-infinite perfect crystals, from plane-wave PAW DFT in our DFT code, in r²SCAN, PBEsol and LAK (the meta-GGA of Lebeda, Aschebrock and Kümmel), all on one structure. The junction's potential comes from a slab of 79 atoms, with about 15 Å or more of each crystal, k-points that span 38 Å or more, a Gaussian smearing of 0.1 eV and no search for lower electronic states. Each crystal's potential comes from a bulk run of its own. The plane waves fade out smoothly around 450 eV in r²SCAN, 360 eV in PBEsol and 570 eV in LAK. The conductance per area, G, is averaged over the electrons' energies at 300 K, with the atoms at rest, and is summed over 1,098 inequivalent k-points in r²SCAN, which the program refined. With G₁ and G₂ the perfect crystals' ballistic conductances, the specific resistance is 1/G − (1/G₁ + 1/G₂)/2, a formula that takes the arriving electrons' directions to be randomised. 1 fΩ m² is 10⁻¹⁵ Ω m². Those sizes and methods are of the cell with 4.5 guests per nm². The clean boundary has the same cutoffs, in its own repeat.", "structure_found_by": "The clean boundary is flat, ordered and at 0 K. 1,768 trials on interatomic potentials, ranked by the learned potential PET-MAD, proposed its forms. r²SCAN relaxed the best in a periodic bicrystal, whose boundaries are about 13 Å apart, and this is the lowest that ended soundly, or the simplest that ties with it. It was then set between two perfect crystals at r²SCAN's lattice, which were held at the offset of that bicrystal's grains, and r²SCAN relaxed the 18 Å between them again, in a slab with about 7 Å or more of each. At 1.5 guests per nm², a learned potential proposed the guest's sites, r²SCAN relaxed 3 of them, and the lowest sound one was taken. Each denser cell starts from that site in a smaller repeat, with no new search, so it needn't be the lowest form at its coverage, and whether it would form wasn't calculated. Every cell was relaxed as a bicrystal with guests at one of its two boundaries, whose grains could part and slide, and then between perfect crystals as the clean one was. The guests are an ordered array, and not a random one. The dilute guest had no moment over 0.1 μB, so no cell has spin.", "tests": "On 15 ordered grain boundaries in 11 conductors, 25 Å of each crystal in the slab changed the resistance by at most 0.5%. Relaxing a region about 10 Å thicker around each of those boundaries changed its resistance by at most 2%. As a second code, SIESTA with TBtrans repeated 200 of our smaller ordered boundaries in PBEsol, on the same structures and by the same formula. Of those, 95 had a guest, and 183 were drawn at random. It gave no result on 2 more. Our DFT code's whole resistance differed from SIESTA's by a median 1.3%, and by at most 20%. In seven null tests, in which the guest was the host's own atom in a shaken supercell, the resistance came within 1.5% of the clean boundary's, and our margin for a real change is twice that. Without the refined run, what the guests add in the main method moved by a median 0.2% of the clean boundary's resistance, and by at most 3%, in 51 cells of 19 cases. A null test at copper's coherent twin was then 3.6% off, so without that run the margin is 7% at a boundary that reflects under a tenth.", "lab_check": "We found no usable measurement of what a known amount of an impurity adds to a boundary's resistance. On elemental metals' clean boundaries this method missed its lab check, as in earlier studies, since real polycrystals resisted up to several times as much.", "the_dilute_site": {"about": "In r²SCAN, PBEsol and RPBE, on r²SCAN's structures, scaled to each method's lattice, at a fixed length and at 0 K. A negative energy favours the boundary over the guest's lowest site in the bulk. In 20 tests, twice the area moved such an energy by about 0.04 eV on average (3 to 6% of the mean size), and by 0.2 eV at most. The lab check above isn't of these energies.", "sort": "an added atom", "distance_from_the_boundary's_plane_A": 0.0, "segregation_energy_eV": {"r²SCAN": -1.98, "PBEsol": -2.07, "RPBE": -1.81}}, "by_coverage": [{"guests_per_nm2": 1.5, "guests'_spacing_along_their_rows_and_between_those_A": [8.1, 8.2], "doubts": ["Some of these results are doubtful; see the notes after them."], "results": {"r²SCAN": {"specific_resistance_fOhm_m2": 0.331, "conductance_per_fOhm_m2": 1.113, "perfect_crystal's_ballistic_conductance_per_fOhm_m2": 1.76, "percent_of_channels_reflected": 36.8, "program's_estimate_of_the_k_sum's_error_in_the_conductance_percent": 0.7}, "PBEsol": {"specific_resistance_fOhm_m2": 0.332, "conductance_per_fOhm_m2": 1.107, "perfect_crystal's_ballistic_conductance_per_fOhm_m2": 1.75, "percent_of_channels_reflected": 36.8, "program's_estimate_of_the_k_sum's_error_in_the_conductance_percent": 0.7}, "LAK": {"specific_resistance_fOhm_m2": 0.332, "conductance_per_fOhm_m2": 1.115, "perfect_crystal's_ballistic_conductance_per_fOhm_m2": 1.77, "percent_of_channels_reflected": 37.0, "program's_estimate_of_the_k_sum's_error_in_the_conductance_percent": 0.8}}, "clean_boundary's_specific_resistance_fOhm_m2": {"r²SCAN": 0.319, "PBEsol": 0.32, "LAK": 0.319}, "added_resistance_fOhm_m2": {"r²SCAN": 0.012, "PBEsol": 0.012, "LAK": 0.014}, "added_as_percent_of_the_clean": {"r²SCAN": 4, "PBEsol": 4, "LAK": 4}, "agreement": "All 3 methods with a value have it raise the resistance, by 4%.", "in_r²SCAN": {"guest's_neighbours_within_1.25_times_its_shortest_bonds_A": {"Ru": [2.11, 2.11, 2.14, 2.14, 2.14, 2.14, 2.59, 2.59]}, "widening_over_the_clean_boundary_A": 0.04, "grains'_slide_from_the_start_A": 0.0, "largest_change_in_a_distance_under_3.5_A_from_the_start_A": 0.01, "guest's_Bader_charge_e": -0.16}, "notes_on_the_results": {"doubts": ["In r²SCAN and PBEsol and LAK this cell or the clean one lacks the second, refined self-consistent run, so their difference is less sure.", "In the transmission's longer slab r²SCAN leaves a force of 0.15 eV/Å on a relaxed atom."]}}, {"guests_per_nm2": 2.25, "guests'_spacing_along_their_rows_and_between_those_A": [5.4, 8.2], "doubts": ["Some of these results are doubtful; see the notes after them."], "results": {"r²SCAN": {"specific_resistance_fOhm_m2": 0.351, "conductance_per_fOhm_m2": 1.088, "perfect_crystal's_ballistic_conductance_per_fOhm_m2": 1.76, "percent_of_channels_reflected": 38.1, "program's_estimate_of_the_k_sum's_error_in_the_conductance_percent": 0.9}, "PBEsol": {"specific_resistance_fOhm_m2": 0.351, "conductance_per_fOhm_m2": 1.083, "perfect_crystal's_ballistic_conductance_per_fOhm_m2": 1.75, "percent_of_channels_reflected": 38.0, "program's_estimate_of_the_k_sum's_error_in_the_conductance_percent": 0.9}, "LAK": {"specific_resistance_fOhm_m2": 0.353, "conductance_per_fOhm_m2": 1.087, "perfect_crystal's_ballistic_conductance_per_fOhm_m2": 1.76, "percent_of_channels_reflected": 38.4, "program's_estimate_of_the_k_sum's_error_in_the_conductance_percent": 0.8}}, "clean_boundary's_specific_resistance_fOhm_m2": {"r²SCAN": 0.319, "PBEsol": 0.32, "LAK": 0.319}, "added_resistance_fOhm_m2": {"r²SCAN": 0.032, "PBEsol": 0.031, "LAK": 0.034}, "added_as_percent_of_the_clean": {"r²SCAN": 10, "PBEsol": 10, "LAK": 11}, "agreement": "All 3 methods with a value have it raise the resistance, by 10% to 11%.", "in_r²SCAN": {"guest's_neighbours_within_1.25_times_its_shortest_bonds_A": {"Ru": [2.12, 2.12, 2.15, 2.15, 2.15, 2.15, 2.59, 2.59]}, "widening_over_the_clean_boundary_A": 0.06, "grains'_slide_from_the_start_A": 0.0, "largest_change_in_a_distance_under_3.5_A_from_the_start_A": 0.06, "guest's_Bader_charge_e": -0.18}, "notes_on_the_results": {"doubts": ["In r²SCAN and PBEsol and LAK this cell or the clean one lacks the second, refined self-consistent run, so their difference is less sure.", "In the transmission's longer slab r²SCAN leaves a force of 0.14 eV/Å on a relaxed atom."]}}, {"guests_per_nm2": 4.5, "guests'_spacing_along_their_rows_and_between_those_A": [2.7, 8.2], "doubts": ["Some of these results are doubtful; see the notes after them."], "results": {"r²SCAN": {"specific_resistance_fOhm_m2": 0.369, "conductance_per_fOhm_m2": 1.066, "perfect_crystal's_ballistic_conductance_per_fOhm_m2": 1.76, "percent_of_channels_reflected": 39.3, "program's_estimate_of_the_k_sum's_error_in_the_conductance_percent": 0.8}, "PBEsol": {"specific_resistance_fOhm_m2": 0.367, "conductance_per_fOhm_m2": 1.064, "perfect_crystal's_ballistic_conductance_per_fOhm_m2": 1.75, "percent_of_channels_reflected": 39.1, "program's_estimate_of_the_k_sum's_error_in_the_conductance_percent": 0.8}, "LAK": {"specific_resistance_fOhm_m2": 0.374, "conductance_per_fOhm_m2": 1.063, "perfect_crystal's_ballistic_conductance_per_fOhm_m2": 1.76, "percent_of_channels_reflected": 39.7, "program's_estimate_of_the_k_sum's_error_in_the_conductance_percent": 0.8}}, "clean_boundary's_specific_resistance_fOhm_m2": {"r²SCAN": 0.319, "PBEsol": 0.32, "LAK": 0.319}, "added_resistance_fOhm_m2": {"r²SCAN": 0.05, "PBEsol": 0.047, "LAK": 0.055}, "added_as_percent_of_the_clean": {"r²SCAN": 16, "PBEsol": 15, "LAK": 17}, "agreement": "All 3 methods with a value have it raise the resistance, by 15% to 17%.", "in_r²SCAN": {"guest's_neighbours_within_1.25_times_its_shortest_bonds_A": {"Ru": [2.12, 2.12, 2.12, 2.12, 2.12, 2.12]}, "widening_over_the_clean_boundary_A": 0.13, "grains'_slide_from_the_start_A": 0.01, "largest_change_in_a_distance_under_3.5_A_from_the_start_A": 0.1, "guest's_Bader_charge_e": -0.06}, "notes_on_the_results": {"doubts": ["In r²SCAN and PBEsol and LAK this cell or the clean one lacks the second, refined self-consistent run, so their difference is less sure.", "In the transmission's longer slab r²SCAN leaves a force of 0.14 eV/Å on a relaxed atom."]}}], "the_boundary": {"about": "In r²SCAN, for the clean boundary in the periodic bicrystal. A bond joins atoms within 3.24 Å. An atom is disturbed if its neighbours lie, as a root mean square, over a tenth of the shortest bond from their places in either grain.", "lattice_constants_A": [2.704, 2.704, 4.262], "energy_J_m2": 0.772, "excess_volume_A3_per_A2": 0.11, "repeat's_area_A2": 22.2, "the_boundary's_plane_is": "a mirror", "disturbed_atoms_per_nm2": 18.0, "net_bonds_missing_per_nm2": 4.5, "shortest_distances_A": {"bicrystal": {"Ru–Ru": 2.51}, "bulk": {"Ru–Ru": 2.64}}}, "structure_at_4.5_guests_per_nm2": {"guest's_place_among_the_atoms_between_counted_from_0": 16, "repeat_in_the_plane_A": [[2.7041, 0.0, 0.0], [-1.3521, 8.2173, 0.0]], "lower_crystal": {"fills_the_heights_below_A": 4.309, "vectors_A": [[-2.7041, 0.0, 0.0], [1.3521, -8.2173, 0.0], [-1.3521, 2.0022, 1.2147]], "atoms_A": [["Ru", -0.676, 5.33, 6.233], ["Ru", 0.676, 4.892, 8.46]]}, "atoms_between_A": [["Ru", 0.676, 7.091, 4.816], ["Ru", 0.676, 3.318, 5.027], ["Ru", 0.676, 0.882, 6.026], ["Ru", -0.676, 5.318, 6.238], ["Ru", 2.028, 2.885, 7.252], ["Ru", 0.676, 7.33, 7.427], ["Ru", 0.676, 4.877, 8.476], ["Ru", 0.676, 1.107, 8.659], ["Ru", -0.676, 6.867, 9.631], ["Ru", 2.028, 3.118, 9.91], ["Ru", 2.028, 0.722, 10.855], ["Ru", 0.676, 5.106, 11.128], ["Ru", 0.676, 2.676, 12.171], ["Ru", -0.676, 7.14, 12.187], ["Ru", -0.676, 4.586, 13.544], ["Ru", 2.028, 0.862, 13.545], ["B", 0.676, 6.224, 13.545], ["Ru", -0.676, 7.141, 14.903], ["Ru", 0.676, 2.676, 14.918], ["Ru", 0.676, 5.107, 15.962], ["Ru", 2.028, 0.723, 16.235], ["Ru", 2.028, 3.119, 17.18], ["Ru", -0.676, 6.868, 17.459], ["Ru", 0.676, 1.108, 18.43], ["Ru", 0.676, 4.878, 18.613], ["Ru", 0.676, 7.332, 19.663], ["Ru", 2.028, 2.887, 19.838], ["Ru", -0.676, 5.32, 20.852], ["Ru", 0.676, 0.883, 21.064], ["Ru", 0.676, 3.319, 22.063], ["Ru", 0.676, 7.093, 22.274]], "upper_crystal": {"fills_the_heights_above_A": 22.78, "vectors_A": [[2.7041, 0.0, 0.0], [-1.3521, 8.2173, 0.0], [1.3521, -2.0022, 1.2147]], "atoms_A": [["Ru", 0.676, 4.894, 18.63], ["Ru", -0.676, 5.332, 20.857]]}}, "run_times": ["r²SCAN relaxation between two leads, in our DFT code (54 atoms): 9 s on one H200.", "r²SCAN relaxation of a bicrystal and its third vector, in our DFT code, 4 runs (88 to 133 atoms): 27 to 146 s each on 32 vCPUs (AMD EPYC, AMD EPYC 9755).", "r²SCAN relaxation between two leads, in our DFT code, 3 runs (55 to 163 atoms): 66 to 637 s each on 32 vCPUs (AMD EPYC, Intel Xeon).", "r²SCAN transmission in our DFT code, 3 runs (79 to 235 atoms): 94 to 325 s each on one H100.", "PBEsol transmission in our DFT code, 4 runs (78 to 235 atoms): 48 to 325 s each on one H100.", "LAK transmission in our DFT code, 3 runs (79 to 235 atoms): 108 to 429 s each on one H100.", "r²SCAN transmission in our DFT code (78 atoms): 558 s on 32 vCPUs (Intel Xeon).", "LAK transmission in our DFT code (78 atoms): 797 s on 32 vCPUs (AMD EPYC 9755).", "r²SCAN relaxation of a bicrystal and its third vector, in our DFT code, 2 runs (44 to 45 atoms): 54 to 137 s each on 16 vCPUs (Intel Xeon, Intel Xeon 6975P-C)."]}